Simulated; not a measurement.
{"formula": "V3CoIr6", "space_group": "P2_1/m", "property": "Bader charges", "method": {"name": "r²SCAN, with Bader's analysis of the density", "program": "our DFT code", "known_error": "In our tests on over 100 crystals, our DFT code's and VASP's mean charges of an element differed by 0.01 e in the median, and by about 0.3 e at most, in perchlorates, where our DFT code's match a calculation with all the electrons."}, "notes": ["Sites are numbered by element in the order of the structure's list, and are given only where an element's atoms differ by 0.05 e or more.", "A Bader charge is not an oxidation state: in a salt it's usually smaller, and in an alloy it also counts how the atoms share the space.", "Our own script averages the atoms' charges, and gives any maximum of the density on a bond between two like atoms of a non-metal or metalloid to those atoms.", "Electrons between the atoms, as in an electride, count as an atom's unless the density has a maximum there.", "The values leave out spin–orbit coupling.", "The remaining notes are on the crystal's structure and ground state.", "r²SCAN puts the magnetic metals Cr, Fe and Co too low in energy beside many of their compounds, so one that has been made can seem unstable, most of all where that element is among its competing phases.", "r²SCAN can give a metal moments that are too large, or that the real one lacks, and can choose the wrong order."], "values": {"mean_charges_e": {"V": 1.29, "Co": 0.32, "Ir": -0.7}, "charges_of_unlike_sites_e": {"V1": 1.25, "V2": 1.34, "V3": 1.29, "Ir1": -0.77, "Ir2": -0.79, "Ir3": -0.72, "Ir4": -0.44, "Ir5": -0.55, "Ir6": -0.94}, "mean_basin_volumes_Å3": {"V": 8.7, "Co": 10.1, "Ir": 16.5}}, "structure": {"cell": {"a": 7.173, "b": 4.284, "c": 9.37, "beta": 110.02}, "sites": [["V", "2e", 0.0898, 0.25, 0.2335], ["V", "2e", 0.298, 0.25, 0.0276], ["V", "2e", 0.6877, 0.25, 0.6273], ["Co", "2e", 0.9053, 0.25, 0.4351], ["Ir", "2e", 0.088, 0.25, 0.7235], ["Ir", "2e", 0.2863, 0.25, 0.5273], ["Ir", "2e", 0.4986, 0.25, 0.3303], ["Ir", "2e", 0.4989, 0.25, 0.8341], ["Ir", "2e", 0.7026, 0.25, 0.1348], ["Ir", "2e", 0.8921, 0.25, 0.9288]], "relaxed_in": "r²SCAN", "starting_structure": "a calculated one from the Alexandria database"}, "ground_state": {"method": "r²SCAN", "program": "our DFT code", "energy_above_hull_meV_per_atom": 58, "magnetic_order": "ferrimagnetic"}, "run_times": {"this_property": ["Our DFT code, r²SCAN single point with Bader charges (20 atoms, 320 k-points, spin-polarised): 3.2 min on 16 vCPUs (Intel Xeon)."]}}